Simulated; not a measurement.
{"material": "amorphous Lu₀.₉Al₀.₁O₁.₅ on GaP", "family": "amorphous insulators on silicon, germanium and other cubic channels", "design": {"channel": "GaP", "host": "Lu", "guest": "Al", "share": 0.1, "nitrogen": 0}, "what": "one periodic stack of amorphous Lu₀.₉Al₀.₁O₁.₅ and GaP(001), with two interfaces", "formula": "Al5Ga48Lu43O84P40", "method": "A stack is periodic, with two abrupt interfaces on GaP(001), and has no native oxide, interlayer, hydrogen or fixed charge. Both of the channel's faces end in Ga. The insulator has just enough extra anions to take the electrons of the faces' cut bonds. The insulator was melted and quenched between the faces by the learned potential PET-MAD, with every mass set to 25 u, under restraints that keep the channel whole, its back bonds free of anions, the anions apart and the film unpolarised. Then r²SCAN relaxed it for up to about eight steps at one k-point, with the channel's inner planes held, and lined up the two sides by the potentials at their atoms. The insulator's edges are medians over 6 cells of the glass alone, which PET-MAD quenched and r²SCAN relaxed. They are from PBE0 with 1/ε∞ of exact exchange, in one snapshot of PET-MAD's zero-point and 300 K vibrations. The channel's edges are HSE06's at r²SCAN's lattice, with the valence edge raised as spin–orbit coupling raises r²SCAN's. The code is our DFT code, but for the channel's lattice and spin–orbit shift and the glass's ε∞, which are VASP's.", "check_against_measurements": {"summary": "This method failed its check, against internal photoemission from one group on 12 channels and photoemission from seven groups on silicon. Between channels, a change in the insulator's conduction edge over the channel's valence edge was 0.68 eV off (root mean square), where 0.5 was allowed and predicting no change gives 0.70. A change of insulator was 0.69 eV off for electrons, against 0.64, and 0.87 for holes, against 0.92. Without silica, both were about twice as far off as predicting no change. Against internal photoemission, the conduction edges of insulators other than silica lay 0.5 eV too low on silicon, on average, and 0.5 eV too high on germanium. Barriers for holes were 0.7 eV too high on average, and Al₂O₃'s and HfO₂'s on silicon 0.9 to 2.3 eV too high. Nine of the alloy channels weren't compared, SiGe among them. The channel's gap, which the barrier for electrons subtracts, is unchecked, as are the density, the permittivity and the bonds.", "properties": {}}, "caveats": ["The potential feels no long-range field, and it sets where the ions near the interface end up, and so the interface's dipole. Melting eight pairs again in r²SCAN moved their mean barriers by up to 0.7 eV, and the standard errors leave that out.", "A stack has a gap if r²SCAN gives it over 0.3 eV at its one k-point. The others are averaged in, and the mean is unsound if they are the majority.", "By our own rule, a cell is partly crystallised if its cations' strongest Bragg peak is over half a perfect crystal's. Glassy ones have 0.15 to 0.4 of it, and some lie between.", "The hybrid's gaps of these glasses can miss those of real films by about 2 eV either way. Silica's is 9.9 eV against a measured 8.9 (Afanas'ev and Stesmans, 2000)."], "this_stack": {"electron_barrier_ev": 1.623, "hole_barrier_ev": 1.863, "r2scan_gap_at_one_k_point_ev": 2.171}, "mean_of_all_stacks": {"electron_barrier_ev": 1.493, "hole_barrier_ev": 1.993, "percent_with_a_gap": 100.0}, "partly_crystallised": false, "strongest_bragg_peak_of_the_cations": 0.27, "mean_atom_of_the_channel_faces": {"bonds_to_insulator_anions": 2.0, "bonds_to_insulator_cations": 0.062, "bonds_along_the_face": 0.0, "share_with_under_four_bonds": 0.062}, "largest_force_left_ev_angstrom": 0.034, "quench_ps": 13.8, "structure_from_learned_potential": {"lattice_angstrom": [[10.9, 0.0, 0.0], [0.0, 10.9, 0.0], [0.0, 0.0, 31.25]], "sites_fractional": [["Ga", 0.0199, 0.013, 0.4396], ["Ga", 0.2215, 0.2313, 0.443], ["Ga", 0.9799, 0.4916, 0.4307], ["Ga", 0.2831, 0.7767, 0.435], ["Ga", 0.5144, 0.0071, 0.4464], ["Ga", 0.7449, 0.2999, 0.4362], ["Ga", 0.4971, 0.5163, 0.43], ["Ga", 0.7244, 0.7148, 0.4244], ["P", 0.122, 0.3667, 0.3946], ["P", 0.3841, 0.1339, 0.4007], ["P", 0.1267, 0.8761, 0.3942], ["P", 0.3698, 0.6341, 0.3885], ["P", 0.615, 0.3845, 0.387], ["P", 0.8698, 0.1342, 0.4005], ["P", 0.6233, 0.8811, 0.3937], ["P", 0.8733, 0.6192, 0.3844], ["Ga", 0.9956, 0.2459, 0.3501], ["Ga", 0.2553, 0.0045, 0.3516], ["Ga", 0.0037, 0.753, 0.348], ["Ga", 0.2455, 0.4969, 0.3492], ["Ga", 0.496, 0.2464, 0.3488], ["Ga", 0.7535, 0.0037, 0.3512], ["Ga", 0.5023, 0.7551, 0.3475], ["Ga", 0.7475, 0.4977, 0.3442], ["P", 0.125, 0.125, 0.3052], ["P", 0.375, 0.375, 0.3052], ["P", 0.125, 0.625, 0.3052], ["P", 0.375, 0.875, 0.3052], ["P", 0.625, 0.125, 0.3052], ["P", 0.875, 0.375, 0.3052], ["P", 0.625, 0.625, 0.3052], ["P", 0.875, 0.875, 0.3052], ["Ga", 0.0, 0.0, 0.2616], ["Ga", 0.25, 0.25, 0.2616], ["Ga", 0.0, 0.5, 0.2616], ["Ga", 0.25, 0.75, 0.2616], ["Ga", 0.5, 0.0, 0.2616], ["Ga", 0.75, 0.25, 0.2616], ["Ga", 0.5, 0.5, 0.2616], ["Ga", 0.75, 0.75, 0.2616], ["P", 0.125, 0.375, 0.218], ["P", 0.375, 0.125, 0.218], ["P", 0.125, 0.875, 0.218], ["P", 0.375, 0.625, 0.218], ["P", 0.625, 0.375, 0.218], ["P", 0.875, 0.125, 0.218], ["P", 0.625, 0.875, 0.218], ["P", 0.875, 0.625, 0.218], ["Ga", 0.0, 0.25, 0.1744], ["Ga", 0.25, 0.0, 0.1744], ["Ga", 0.0, 0.75, 0.1744], ["Ga", 0.25, 0.5, 0.1744], ["Ga", 0.5, 0.25, 0.1744], ["Ga", 0.75, 0.0, 0.1744], ["Ga", 0.5, 0.75, 0.1744], ["Ga", 0.75, 0.5, 0.1744], ["P", 0.125, 0.125, 0.1308], ["P", 0.375, 0.375, 0.1308], ["P", 0.125, 0.625, 0.1308], ["P", 0.375, 0.875, 0.1308], ["P", 0.625, 0.125, 0.1308], ["P", 0.875, 0.375, 0.1308], ["P", 0.625, 0.625, 0.1308], ["P", 0.875, 0.875, 0.1308], ["Ga", 0.0083, 0.9968, 0.0838], ["Ga", 0.2538, 0.241, 0.0859], ["Ga", 0.0004, 0.4963, 0.09], ["Ga", 0.2513, 0.7533, 0.0868], ["Ga", 0.5024, 0.0034, 0.0855], ["Ga", 0.7472, 0.2469, 0.0845], ["Ga", 0.4992, 0.4994, 0.0874], ["Ga", 0.751, 0.7505, 0.0902], ["P", 0.1193, 0.3703, 0.0455], ["P", 0.3824, 0.125, 0.0376], ["P", 0.1469, 0.8772, 0.0364], ["P", 0.3771, 0.6298, 0.0445], ["P", 0.614, 0.3718, 0.0413], ["P", 0.8721, 0.111, 0.0365], ["P", 0.6318, 0.8697, 0.045], ["P", 0.8808, 0.6277, 0.0503], ["Ga", 0.0034, 0.2425, 0.0009], ["Ga", 0.3149, 0.9659, 0.9885], ["Ga", 0.0149, 0.7348, 0.0047], ["Ga", 0.2424, 0.5089, 0.0059], ["Ga", 0.454, 0.2969, 0.993], ["Ga", 0.7772, 0.942, 0.9961], ["Ga", 0.5169, 0.7386, 0.0009], ["Ga", 0.7375, 0.5201, 0.0114], ["O", 0.2598, 0.7204, 0.4902], ["O", 0.9336, 0.8072, 0.8359], ["Lu", 0.9275, 0.5028, 0.5873], ["Lu", 0.9949, 0.7325, 0.5046], ["Lu", 0.1919, 0.3567, 0.8389], ["O", 0.0696, 0.5877, 0.4665], ["O", 0.7766, 0.1787, 0.8502], ["O", 0.0847, 0.5949, 0.629], ["Lu", 0.6222, 0.2527, 0.8804], ["O", 0.9681, 0.3341, 0.6224], ["O", 0.4146, 0.9026, 0.8074], ["O", 0.5728, 0.7459, 0.6952], ["Lu", 0.7278, 0.5576, 0.9191], ["O", 0.0343, 0.2621, 0.9447], ["Lu", 0.5433, 0.0009, 0.5671], ["O", 0.1568, 0.0865, 0.4632], ["O", 0.0753, 0.6863, 0.7698], ["O", 0.8931, 0.8249, 0.976], ["Lu", 0.1856, 0.5308, 0.7516], ["O", 0.4234, 0.9604, 0.7147], ["O", 0.7326, 0.8472, 0.7639], ["O", 0.589, 0.6025, 0.5547], ["O", 0.2981, 0.1519, 0.7689], ["O", 0.8229, 0.9007, 0.5609], ["O", 0.0235, 0.4769, 0.7104], ["Lu", 0.2452, 0.814, 0.7908], ["O", 0.832, 0.4555, 0.9669], ["Lu", 0.1071, 0.1236, 0.8982], ["O", 0.7294, 0.4126, 0.8762], ["O", 0.8169, 0.3361, 0.7644], ["O", 0.0453, 0.4376, 0.7928], ["Lu", 0.7282, 0.7163, 0.8232], ["O", 0.1292, 0.9219, 0.7482], ["O", 0.0136, 0.948, 0.9032], ["O", 0.4108, 0.4691, 0.4771], ["O", 0.7481, 0.0865, 0.6897], ["O", 0.7047, 0.3233, 0.6644], ["O", 0.9081, 0.6333, 0.9045], ["Lu", 0.2252, 0.7273, 0.5978], ["Lu", 0.7656, 0.9149, 0.4971], ["O", 0.6258, 0.8826, 0.6252], ["Lu", 0.4202, 0.585, 0.6914], ["O", 0.0831, 0.4676, 0.5466], ["O", 0.1032, 0.8229, 0.5528], ["Al", 0.4759, 0.5115, 0.5826], ["O", 0.9258, 0.0314, 0.7737], ["Lu", 0.9942, 0.9888, 0.5665], ["O", 0.9226, 0.836, 0.693], ["Lu", 0.7183, 0.7475, 0.584], ["O", 0.6005, 0.0992, 0.7751], ["Lu", 0.8349, 0.188, 0.6363], ["Lu", 0.0085, 0.4815, 0.939], ["O", 0.7106, 0.9528, 0.9419], ["Lu", 0.566, 0.894, 0.9027], ["O", 0.1685, 0.743, 0.8508], ["Lu", 0.6569, 0.2333, 0.7276], ["O", 0.9311, 0.1677, 0.5435], ["O", 0.6447, 0.0619, 0.4817], ["Lu", 0.4551, 0.7245, 0.5185], ["Lu", 0.1025, 0.2728, 0.5531], ["O", 0.8596, 0.6416, 0.5441], ["O", 0.4012, 0.8844, 0.4635], ["Lu", 0.5317, 0.2663, 0.6315], ["O", 0.2795, 0.2141, 0.8757], ["Lu", 0.5147, 0.8063, 0.759], ["Lu", 0.7567, 0.0331, 0.8064], ["Lu", 0.6838, 0.5139, 0.6795], ["O", 0.4962, 0.2381, 0.9392], ["Al", 0.3824, 0.1492, 0.9126], ["O", 0.8528, 0.415, 0.4606], ["O", 0.2386, 0.3079, 0.4972], ["Lu", 0.2529, 0.1036, 0.6194], ["Lu", 0.0888, 0.9636, 0.6814], ["O", 0.1706, 0.0807, 0.5583], ["Lu", 0.4386, 0.1003, 0.8128], ["O", 0.4925, 0.0691, 0.8807], ["O", 0.6105, 0.8387, 0.5303], ["O", 0.818, 0.5809, 0.7225], ["O", 0.0765, 0.4585, 0.8777], ["O", 0.112, 0.6034, 0.9786], ["Lu", 0.9523, 0.6436, 0.6791], ["O", 0.9853, 0.0532, 0.6317], ["O", 0.3064, 0.4655, 0.8003], ["Lu", 0.4384, 0.8745, 0.654], ["O", 0.3428, 0.587, 0.5594], ["O", 0.8488, 0.5587, 0.8082], ["Lu", 0.8744, 0.338, 0.8312], ["O", 0.2731, 0.4665, 0.6956], ["O", 0.3442, 0.6884, 0.7476], ["O", 0.2236, 0.2913, 0.6076], ["O", 0.7087, 0.9089, 0.8543], ["O", 0.6729, 0.159, 0.5902], ["O", 0.4192, 0.0939, 0.5201], ["Lu", 0.1343, 0.4084, 0.6537], ["Al", 0.9043, 0.4765, 0.7559], ["Lu", 0.9468, 0.839, 0.7636], ["O", 0.0476, 0.2168, 0.8382], ["O", 0.2185, 0.8997, 0.6377], ["O", 0.6292, 0.6226, 0.978], ["O", 0.7844, 0.4035, 0.5561], ["Al", 0.3586, 0.1141, 0.7164], ["O", 0.4756, 0.213, 0.6959], ["Lu", 0.1065, 0.0975, 0.7843], ["O", 0.5557, 0.4591, 0.7293], ["Lu", 0.753, 0.2307, 0.5342], ["Lu", 0.7263, 0.8935, 0.6897], ["O", 0.3682, 0.6994, 0.6415], ["Lu", 0.2684, 0.965, 0.5161], ["Lu", 0.731, 0.5293, 0.5076], ["O", 0.481, 0.3536, 0.5674], ["O", 0.641, 0.3189, 0.4851], ["O", 0.1598, 0.9852, 0.8344], ["O", 0.3781, 0.8602, 0.562], ["Lu", 0.8474, 0.839, 0.907], ["O", 0.4405, 0.0745, 0.6197], ["O", 0.4375, 0.8563, 0.9647], ["Lu", 0.4466, 0.2876, 0.507], ["O", 0.5625, 0.653, 0.8013], ["O", 0.8073, 0.6189, 0.6335], ["O", 0.8149, 0.7413, 0.4725], ["Al", 0.0754, 0.8702, 0.8595], ["O", 0.6647, 0.7181, 0.891], ["Lu", 0.498, 0.4694, 0.7937], ["Lu", 0.0196, 0.612, 0.8379], ["O", 0.5179, 0.4859, 0.6368], ["O", 0.6096, 0.6207, 0.4565], ["O", 0.9659, 0.9331, 0.488], ["O", 0.2147, 0.1187, 0.6872], ["O", 0.5161, 0.2973, 0.8277], ["O", 0.2736, 0.0571, 0.9401], ["Lu", 0.2266, 0.5185, 0.5038], ["O", 0.3335, 0.4014, 0.975]]}, "structure_after_r2scan": {"lattice_angstrom": [[10.9, 0.0, 0.0], [0.0, 10.9, 0.0], [0.0, 0.0, 31.25]], "sites_fractional": [["Ga", 0.0185, 0.0126, 0.4393], ["Ga", 0.2217, 0.2274, 0.4416], ["Ga", 0.979, 0.4915, 0.4304], ["Ga", 0.2819, 0.7735, 0.435], ["Ga", 0.4987, 0.0196, 0.4594], ["Ga", 0.7452, 0.2991, 0.4357], ["Ga", 0.4962, 0.5155, 0.4301], ["Ga", 0.7212, 0.7134, 0.4248], ["P", 0.1208, 0.3665, 0.3942], ["P", 0.385, 0.1319, 0.4014], ["P", 0.1274, 0.8763, 0.394], ["P", 0.3696, 0.6332, 0.3881], ["P", 0.6149, 0.3847, 0.3869], ["P", 0.8683, 0.1336, 0.4004], ["P", 0.6206, 0.8857, 0.3977], ["P", 0.872, 0.6203, 0.3844], ["Ga", 0.9949, 0.2456, 0.3501], ["Ga", 0.2563, 0.0043, 0.3519], ["Ga", 0.0036, 0.7533, 0.348], ["Ga", 0.2448, 0.496, 0.3491], ["Ga", 0.4953, 0.2454, 0.3491], ["Ga", 0.7502, 0.0005, 0.3522], ["Ga", 0.5051, 0.7585, 0.3491], ["Ga", 0.7475, 0.4978, 0.3442], ["P", 0.125, 0.125, 0.3052], ["P", 0.375, 0.375, 0.3052], ["P", 0.125, 0.625, 0.3052], ["P", 0.375, 0.875, 0.3052], ["P", 0.625, 0.125, 0.3052], ["P", 0.875, 0.375, 0.3052], ["P", 0.625, 0.625, 0.3052], ["P", 0.875, 0.875, 0.3052], ["Ga", 0.0, 0.0, 0.2616], ["Ga", 0.25, 0.25, 0.2616], ["Ga", 0.0, 0.5, 0.2616], ["Ga", 0.25, 0.75, 0.2616], ["Ga", 0.5, 0.0, 0.2616], ["Ga", 0.75, 0.25, 0.2616], ["Ga", 0.5, 0.5, 0.2616], ["Ga", 0.75, 0.75, 0.2616], ["P", 0.125, 0.375, 0.218], ["P", 0.375, 0.125, 0.218], ["P", 0.125, 0.875, 0.218], ["P", 0.375, 0.625, 0.218], ["P", 0.625, 0.375, 0.218], ["P", 0.875, 0.125, 0.218], ["P", 0.625, 0.875, 0.218], ["P", 0.875, 0.625, 0.218], ["Ga", 0.0, 0.25, 0.1744], ["Ga", 0.25, 0.0, 0.1744], ["Ga", 0.0, 0.75, 0.1744], ["Ga", 0.25, 0.5, 0.1744], ["Ga", 0.5, 0.25, 0.1744], ["Ga", 0.75, 0.0, 0.1744], ["Ga", 0.5, 0.75, 0.1744], ["Ga", 0.75, 0.5, 0.1744], ["P", 0.125, 0.125, 0.1308], ["P", 0.375, 0.375, 0.1308], ["P", 0.125, 0.625, 0.1308], ["P", 0.375, 0.875, 0.1308], ["P", 0.625, 0.125, 0.1308], ["P", 0.875, 0.375, 0.1308], ["P", 0.625, 0.625, 0.1308], ["P", 0.875, 0.875, 0.1308], ["Ga", 0.0076, 0.998, 0.0834], ["Ga", 0.2523, 0.2417, 0.0855], ["Ga", 0.0001, 0.4967, 0.09], ["Ga", 0.2505, 0.7539, 0.087], ["Ga", 0.5019, 0.004, 0.0855], ["Ga", 0.7471, 0.2462, 0.0844], ["Ga", 0.4991, 0.4991, 0.0876], ["Ga", 0.7503, 0.7512, 0.0903], ["P", 0.1174, 0.3709, 0.0453], ["P", 0.3818, 0.1253, 0.0379], ["P", 0.1457, 0.8783, 0.0369], ["P", 0.3765, 0.6299, 0.0453], ["P", 0.6133, 0.3709, 0.0418], ["P", 0.8697, 0.1114, 0.0365], ["P", 0.6298, 0.8697, 0.0453], ["P", 0.88, 0.6285, 0.0506], ["Ga", 0.9952, 0.2483, 0.0003], ["Ga", 0.3123, 0.9653, 0.989], ["Ga", 0.0133, 0.7363, 0.0049], ["Ga", 0.2413, 0.5101, 0.0065], ["Ga", 0.453, 0.2973, 0.9936], ["Ga", 0.7748, 0.9412, 0.9961], ["Ga", 0.5156, 0.7378, 0.0012], ["Ga", 0.7368, 0.5197, 0.012], ["O", 0.2544, 0.7198, 0.4907], ["O", 0.9298, 0.8085, 0.837], ["Lu", 0.9252, 0.4914, 0.5873], ["Lu", 0.9928, 0.7282, 0.5055], ["Lu", 0.1886, 0.3584, 0.8399], ["O", 0.068, 0.5843, 0.4673], ["O", 0.7668, 0.1771, 0.849], ["O", 0.0822, 0.5881, 0.6292], ["Lu", 0.6155, 0.2518, 0.8805], ["O", 0.9517, 0.3367, 0.6302], ["O", 0.4068, 0.9046, 0.8068], ["O", 0.5652, 0.7523, 0.6946], ["Lu", 0.7261, 0.5558, 0.9196], ["O", 0.0301, 0.265, 0.9445], ["Lu", 0.5471, 0.9954, 0.5647], ["O", 0.1501, 0.0896, 0.4643], ["O", 0.0706, 0.6876, 0.7707], ["O", 0.8914, 0.8257, 0.9765], ["Lu", 0.1812, 0.5315, 0.7519], ["O", 0.4109, 0.9588, 0.713], ["O", 0.7263, 0.8459, 0.764], ["O", 0.5879, 0.5956, 0.5543], ["O", 0.2897, 0.1519, 0.7685], ["O", 0.829, 0.8867, 0.5586], ["O", 0.0194, 0.4753, 0.7123], ["Lu", 0.2382, 0.815, 0.7905], ["O", 0.8321, 0.4534, 0.9683], ["Lu", 0.1021, 0.1237, 0.8986], ["O", 0.7259, 0.4098, 0.8772], ["O", 0.8091, 0.3364, 0.7646], ["O", 0.0395, 0.4382, 0.7948], ["Lu", 0.7205, 0.7145, 0.823], ["O", 0.1213, 0.9255, 0.749], ["O", 0.0098, 0.9478, 0.9044], ["O", 0.4114, 0.4722, 0.4783], ["O", 0.7404, 0.0817, 0.6913], ["O", 0.6957, 0.3156, 0.6649], ["O", 0.9051, 0.6323, 0.9054], ["Lu", 0.221, 0.7193, 0.5989], ["Lu", 0.7655, 0.9072, 0.4957], ["O", 0.6272, 0.8804, 0.623], ["Lu", 0.4163, 0.5824, 0.6914], ["O", 0.0814, 0.4564, 0.5467], ["O", 0.1063, 0.8216, 0.5524], ["Al", 0.4741, 0.5064, 0.582], ["O", 0.918, 0.0319, 0.7757], ["Lu", 0.9922, 0.9855, 0.568], ["O", 0.9196, 0.8322, 0.6935], ["Lu", 0.7179, 0.7395, 0.5834], ["O", 0.5879, 0.0985, 0.7752], ["Lu", 0.8291, 0.1832, 0.6377], ["Lu", 0.0094, 0.4845, 0.9394], ["O", 0.7055, 0.9487, 0.9424], ["Lu", 0.5605, 0.8918, 0.9026], ["O", 0.1642, 0.7468, 0.8511], ["Lu", 0.6462, 0.2302, 0.7277], ["O", 0.9328, 0.1646, 0.545], ["O", 0.6478, 0.0632, 0.4932], ["Lu", 0.4564, 0.7167, 0.5168], ["Lu", 0.109, 0.2617, 0.5479], ["O", 0.8612, 0.6339, 0.5452], ["O", 0.4006, 0.8757, 0.4646], ["Lu", 0.5283, 0.2602, 0.6303], ["O", 0.2754, 0.2126, 0.8763], ["Lu", 0.5075, 0.809, 0.7583], ["Lu", 0.7455, 0.03, 0.8059], ["Lu", 0.6823, 0.5054, 0.6786], ["O", 0.492, 0.2366, 0.9399], ["Al", 0.3776, 0.1481, 0.9135], ["O", 0.8523, 0.414, 0.4598], ["O", 0.2414, 0.307, 0.4952], ["Lu", 0.2517, 0.0988, 0.619], ["Lu", 0.0859, 0.9599, 0.6815], ["O", 0.173, 0.0714, 0.5576], ["Lu", 0.4274, 0.1019, 0.8137], ["O", 0.4862, 0.0676, 0.8814], ["O", 0.6112, 0.8308, 0.5296], ["O", 0.8129, 0.5785, 0.7223], ["O", 0.0915, 0.4714, 0.8801], ["O", 0.1112, 0.6057, 0.9798], ["Lu", 0.9485, 0.6398, 0.6789], ["O", 0.9764, 0.0457, 0.6328], ["O", 0.3017, 0.4641, 0.8], ["Lu", 0.4382, 0.8721, 0.6525], ["O", 0.3405, 0.5832, 0.5597], ["O", 0.843, 0.5593, 0.8088], ["Lu", 0.8661, 0.3353, 0.8307], ["O", 0.2677, 0.466, 0.6957], ["O", 0.3379, 0.6872, 0.7476], ["O", 0.2108, 0.2842, 0.6065], ["O", 0.7032, 0.9074, 0.8548], ["O", 0.6728, 0.1552, 0.5905], ["O", 0.4171, 0.0853, 0.5109], ["Lu", 0.1284, 0.4001, 0.6549], ["Al", 0.8988, 0.477, 0.7566], ["Lu", 0.9408, 0.8393, 0.7641], ["O", 0.0399, 0.2207, 0.8401], ["O", 0.2134, 0.8965, 0.6371], ["O", 0.628, 0.6214, 0.9792], ["O", 0.7809, 0.398, 0.5551], ["Al", 0.3494, 0.1124, 0.7162], ["O", 0.4668, 0.2093, 0.6948], ["Lu", 0.0973, 0.1005, 0.7853], ["O", 0.5516, 0.4575, 0.7287], ["Lu", 0.7524, 0.2222, 0.5335], ["Lu", 0.7243, 0.8888, 0.6889], ["O", 0.3643, 0.6979, 0.6418], ["Lu", 0.2578, 0.9416, 0.5163], ["Lu", 0.7332, 0.5268, 0.5066], ["O", 0.4746, 0.3479, 0.5669], ["O", 0.6402, 0.3177, 0.4841], ["O", 0.1534, 0.9907, 0.8358], ["O", 0.3806, 0.8566, 0.5614], ["Lu", 0.8439, 0.8375, 0.9069], ["O", 0.4396, 0.0731, 0.6163], ["O", 0.4344, 0.8556, 0.9656], ["Lu", 0.4472, 0.2887, 0.5053], ["O", 0.5549, 0.6543, 0.8009], ["O", 0.8036, 0.6147, 0.6333], ["O", 0.813, 0.7272, 0.4736], ["Al", 0.0712, 0.873, 0.8601], ["O", 0.6586, 0.7146, 0.8913], ["Lu", 0.4925, 0.4703, 0.7932], ["Lu", 0.0166, 0.6132, 0.8389], ["O", 0.5147, 0.4828, 0.6363], ["O", 0.6048, 0.6217, 0.4572], ["O", 0.9654, 0.9263, 0.4862], ["O", 0.2068, 0.1189, 0.6863], ["O", 0.509, 0.2995, 0.8282], ["O", 0.2683, 0.0584, 0.9416], ["Lu", 0.224, 0.5156, 0.5044], ["O", 0.336, 0.4053, 0.9759]]}, "definitions": "The barrier for holes is the channel's valence edge less the insulator's, and that for electrons is the insulator's conduction edge less the channel's. By our own rule, the glass's valence edge passes over one filled level for every 20 anions, which in oxides usually puts it 0.2 to 0.7 eV under the highest, and with nitrogen can put it further. Its conduction edge passes over up to as many empty levels that are spread over fewer than ten atoms.", "run_times": ["r²SCAN and HSE06 on the channel's crystal in our DFT code (8 atoms): 15 s on 16 vCPUs (AMD EPYC).", "melt, quench and vibrations of the glass with PET-MAD, 6 runs (100 atoms): 1,459 to 2,030 s each on 4 vCPUs (AMD EPYC, Intel Xeon).", "r²SCAN relaxation of the glass in our DFT code, 6 runs (100 atoms): 178 to 624 s each on 16 vCPUs (AMD EPYC, Intel Xeon).", "levels of the glass in our DFT code, once with HSE06 and twice with dielectric-dependent PBE0, 6 runs (100 atoms): 453 to 827 s each on 16 vCPUs (AMD EPYC, Intel Xeon).", "melt and quench of the insulator on the channel with PET-MAD, 10 runs (220 atoms): 677 to 1,339 s each on 16 vCPUs (AMD EPYC, Intel Xeon).", "r²SCAN relaxation of the stack in our DFT code, 10 runs (220 atoms): 313 to 655 s each on 16 vCPUs (AMD EPYC, Intel Xeon)."]}